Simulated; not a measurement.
{"material": "Nb₆C₅ on InGaAs₂(001)", "family": "metallic compounds on III–V and II–VI semiconductors", "design": {"semiconductor": "InGaAs2", "face": "(001)", "contact": "Nb6C5"}, "name": "Nb₆C₅ on InGaAs₂(001)", "semiconductor": "InGaAs2", "semiconductor_face": "(001)", "contact": "Nb6C5", "contact_structure": "relaxed from COD 1536531", "contact_space_group": "C2/m", "spin": "none, so any magnetic order is left out", "terminating_element": null, "segregated_element": null, "method": "Periodic cells of alternating semiconductor and contact, each with two interfaces and its own orientation of the contact, which takes the strain. The learned potential PET-MAD chose each cell's endings and arrangement. Our DFT code then relaxed all but the semiconductor's middle in r²SCAN (with that build's own PAW datasets, at 480 eV). That build's own runs of the bulk crystals set its energies and levels against tables of the crystals' lattices, energies of formation and HSE06 band edges. Those tables and the comparison with measurements were made beforehand, with older builds of our DFT code. A barrier joins r²SCAN's Fermi level to the bulk's HSE06 band edges through the electrostatic potential in that middle, with spin–orbit coupling in the valence edge. It and the interface energy are means of the cell's two interfaces. The interface energy is against the bulk semiconductor and the strained contact, whose strain energy is the learned potential's, at the chemical potentials given, which are in the middle of any range that is left free, and against the pure element for any added atoms. That with no reservoir has each cell at the potentials that favour it least, of those that the two crystals allow with the difference between the two mixed elements held as given. A relaxation has settled once its forces are under 0.12 eV/Å and the next step promises under 0.03 eV, or once they are under 0.35 eV/Å and two steps have gained under 0.03 eV.", "check_against_measurements": {"summary": "This method failed its comparison with measurements on such contacts. Against 47 published barriers of cleanly laid contacts on III–V crystals, nearly all pure metals and two on an antimony-covered face, it was 0.30 eV off (root mean square), and 0.19 eV too low on average. The difference between two contacts on one crystal was 0.22 eV off, which is worse than the 0.17 eV of predicting none, though the difference between two semiconductors under one metal did beat that. These compounds, the ordered alloys and interface energies are unchecked. So these values are this method's, and aren't known to be a real contact's.", "properties": {}}, "notes": ["with one cell, the barrier is that of the arrangement found, and another search could give a different one", "arsenic's chemical potential is against its layers as r²SCAN relaxed them, which lie much further apart than in grey arsenic", "every interface is clean and at 0 K; the search lets the outer 3 to 4 Å of each crystal mix, which for a reactive metal can take up most or all of the contact, as that may be only 11 Å thick", "the search is short and can miss the lowest arrangement, and the barriers have no image lowering or band bending", "the k-mesh is shifted to leave out the zone's centre, so states at a band's very edge aren't sampled; a negative barrier means that the Fermi level lies in the band, and its size is rough", "VASP supplied the band edges' small steps from the k-mesh to the true extrema, and the spin–orbit shift", "the two mixed elements' chemical potentials differ as the energies of formation of InAs and GaAs do, or as nearly as the contact allows", "InGaAs₂ is an ordered crystal, which stands for the alloy with equal parts"], "caution": "Some of these results are doubtful; see the notes after them.", "electron_barrier_eV": -0.09, "hole_barrier_eV": 0.61, "hse06_band_gap_eV": 0.52, "interface_energy_J_per_m2": 1.41, "interface_energy_with_no_reservoir_J_per_m2": 2.1, "values_are": "means over the cells", "cells_without_a_result": 0, "barrier_standard_error_eV": 0.14, "barrier_standard_error_is": "from the 0.14 eV by which such a contact's cells usually scatter", "chemical_potentials_against_the_elements_eV": {"In": -0.36, "Ga": -0.49, "As": -0.36, "Nb": -0.69, "C": -0.83}, "cells": [{"contact_face": "(13-1)", "contact_strains_percent": [3.3, -3.6], "area_angstrom2": 103.5, "formula": "C50As44Ga23In21Nb73", "electron_barrier_eV": -0.09, "hole_barrier_eV": 0.61, "interface_energy_J_per_m2": 1.41, "rough_electron_barriers_at_the_semiconductors_upper_and_lower_faces_from_the_field_in_its_middle_eV": [-0.01, -0.16], "depth_of_the_deepest_atom_whose_bonding_differs_from_the_bulks_angstrom": 4.5, "k_mesh": [4, 2, 1], "largest_force_eV_per_angstrom": 0.088, "relaxation_settled": true, "thickest_mixed_layer_angstrom": 0.3, "contact_atoms": 123, "contact_atoms_over_3.6_angstrom_from_the_semiconductors": 90, "structure_from_the_learned_potential": {"lattice_angstrom": [[4.154, 8.308, 0.0], [-8.308, 8.308, 0.0], [3.241, -5.542, 36.144]], "species": ["Nb", "Nb", "Nb", "Nb", "Nb", "Nb", "Nb", "Nb", "Nb", "Nb", "Nb", "Nb", "C", "C", "C", "C", "C", "C", "C", "C", "C", "C", "Nb", "Nb", "Nb", "Nb", "Nb", "Nb", "Nb", "Nb", "Nb", "Nb", "Nb", "Nb", "As", "As", "As", "As", "As", "As", "As", "In", "In", "In", "Ga", "Ga", "Ga", "Ga", "Ga", "Ga", "As", "As", "As", "As", "As", "As", "In", "In", "In", "In", "In", "In", "As", "As", "As", "As", "As", "As", "Ga", "Ga", "Ga", "Ga", "Ga", "Ga", "As", "As", "As", "As", "As", "As", "In", "In", "In", "In", "In", "In", "As", "As", "As", "As", "As", "As", "Ga", "Ga", "Ga", "Ga", "Ga", "Ga", "As", "As", "As", "As", "As", "As", "In", "In", "In", "In", "In", "In", "As", "Ga", "Nb", "Ga", "Ga", "As", "Ga", "As", "Ga", "As", "As", "As", "As", "Nb", "Nb", "Nb", "Nb", "Nb", "Nb", "Nb", "Nb", "Nb", "Nb", "Nb", "Nb", "C", "C", "C", "C", "C", "C", "C", "C", "C", "C", "Nb", "Nb", "Nb", "Nb", "Nb", "Nb", "Nb", "Nb", "Nb", "Nb", "Nb", "Nb", "C", "C", "C", "C", "C", "C", "C", "C", "C", "C", "Nb", "Nb", "Nb", "Nb", "Nb", "Nb", "Nb", "Nb", "Nb", "Nb", "Nb", "Nb", "C", "C", "C", "C", "C", "C", "C", "C", "C", "C", "Nb", "Nb", "Nb", "Nb", "Nb", "Nb", "Nb", "Nb", "Nb", "Nb", "Nb", "Nb", "C", "C", "C", "C", "C", "C", "C", "C", "C", "C"], "cartesian_positions_angstrom": [[0.311, 5.572, -13.969], [-0.009, 10.987, -13.962], [-6.202, 10.951, -13.935], [-2.752, 5.573, -13.938], [-5.932, 5.518, -13.978], [-4.849, 13.875, -13.929], [-1.036, 2.873, -13.804], [-1.342, 8.254, -13.829], [1.699, 8.288, -13.843], [-3.119, 11.12, -13.857], [-4.528, 8.248, -13.863], [-7.57, 8.24, -13.83], [0.206, 7.414, -12.594], [-4.6, 10.062, -12.592], [-1.537, 10.131, -12.58], [-1.13, 4.603, -12.566], [-2.89, 7.362, -12.588], [-3.268, 12.864, -12.608], [1.603, 10.176, -12.563], [0.597, 1.866, -12.535], [3.304, 7.361, -12.56], [-6.044, 7.389, -12.57], [0.656, 3.831, -11.395], [-0.903, 0.913, -11.464], [-1.298, 6.392, -11.338], [-3.065, 9.194, -11.418], [0.061, 9.329, -11.373], [-1.616, 11.98, -11.413], [-4.469, 6.37, -11.556], [-2.563, 3.618, -11.271], [-3.405, 14.645, -11.401], [-4.627, 11.818, -11.359], [-6.155, 9.242, -11.297], [1.744, 6.582, -11.295], [-0.901, 4.449, -9.364], [-7.878, 8.072, -9.505], [0.192, 7.614, -9.457], [-5.351, 13.489, -9.542], [-0.283, 11.092, -9.352], [-5.851, 5.526, -9.528], [-4.236, 10.1, -9.122], [-3.183, 6.444, -9.022], [-7.054, 10.768, -8.831], [-1.988, 1.721, -8.779], [-0.188, 12.72, -7.381], [-3.96, 8.271, -7.279], [-4.345, 12.285, -7.507], [0.22, 0.494, -7.159], [-0.227, 4.957, -6.957], [0.084, 7.413, -7.033], [-2.265, 12.464, -6.034], [-6.04, 8.298, -5.914], [1.956, 4.11, -5.996], [2.194, 8.309, -6.005], [-2.281, 4.134, -5.903], [-1.927, 8.359, -5.917], [-2.077, 10.385, -4.323], [-2.077, 14.54, -4.323], [-6.231, 10.385, -4.323], [2.077, 6.231, -4.323], [2.077, 10.385, -4.323], [-2.077, 6.231, -4.323], [0.0, 10.385, -2.726], [-4.154, 6.231, -2.726], [-4.154, 10.385, -2.726], [-4.154, 14.54, -2.726], [-0.0, 2.077, -2.726], [-0.0, 6.231, -2.726], [0.0, 12.462, -1.363], [-4.154, 8.308, -1.363], [-4.154, 12.462, -1.363], [0.0, 0.0, -1.363], [-0.0, 4.154, -1.363], [-0.0, 8.308, -1.363], [-2.077, 12.462, 0.0], [-6.231, 8.308, 0.0], [2.077, 4.154, 0.0], [2.077, 8.308, 0.0], [-2.077, 4.154, 0.0], [-2.077, 8.308, 0.0], [-2.077, 10.385, 1.597], [-2.077, 14.54, 1.597], [-6.231, 10.385, 1.597], [2.077, 6.231, 1.597], [2.077, 10.385, 1.597], [-2.077, 6.231, 1.597], [0.0, 10.385, 3.195], [-4.154, 6.231, 3.195], [-4.154, 10.385, 3.195], [-4.154, 14.54, 3.195], [-0.0, 2.077, 3.195], [-0.0, 6.231, 3.195], [0.0, 12.462, 4.557], [-4.154, 8.308, 4.557], [-4.154, 12.462, 4.557], [0.0, 0.0, 4.557], [-0.0, 4.154, 4.557], [-0.0, 8.308, 4.557], [-2.117, 12.533, 5.931], [-6.246, 8.278, 6.005], [2.075, 4.059, 5.852], [2.071, 8.328, 5.952], [-2.048, 4.16, 5.97], [-2.032, 8.322, 5.999], [-1.386, 6.218, 7.478], [-3.02, 14.578, 7.466], [-1.36, 2.08, 7.46], [-6.862, 10.371, 7.467], [-2.147, 10.477, 7.513], [2.041, 6.132, 7.403], [-4.236, 4.683, 8.617], [-0.168, 10.855, 9.796], [-1.372, 8.474, 9.754], [0.333, 5.874, 9.739], [-4.98, 13.921, 9.756], [1.369, 8.351, 9.836], [-2.595, 5.93, 9.959], [-4.238, 8.338, 9.927], [-3.278, 10.929, 9.882], [-2.009, 13.871, 9.888], [-7.771, 8.308, 9.98], [-6.138, 11.197, 9.936], [-1.407, 2.936, 10.037], [0.365, 1.928, 11.763], [-6.07, 7.376, 11.793], [1.828, 4.605, 11.92], [3.172, 7.47, 11.915], [1.344, 10.113, 11.966], [-4.404, 4.602, 11.861], [-4.81, 10.124, 11.984], [-3.352, 12.917, 11.964], [-1.674, 10.179, 11.987], [0.073, 7.378, 11.983], [-1.289, 4.649, 12.027], [-2.979, 7.463, 12.104], [-3.482, 14.819, 13.057], [0.316, 3.696, 13.105], [-1.074, 0.952, 13.09], [-4.893, 12.008, 13.129], [-4.549, 6.446, 13.129], [-2.817, 3.7, 13.129], [1.676, 6.462, 13.154], [-1.763, 12.034, 13.131], [-3.158, 9.274, 13.216], [-1.408, 6.48, 13.22], [-5.044, 13.911, 14.361], [-1.182, 2.684, 14.366], [-1.881, 13.91, 14.373], [-2.988, 5.58, 14.41], [-3.282, 11.032, 14.42], [0.214, 5.576, 14.434], [-7.784, 8.281, 14.441], [-6.404, 11.192, 14.5], [-1.541, 8.291, 14.536], [-0.164, 11.197, 14.521], [1.613, 8.298, 14.54], [-4.627, 8.298, 14.553], [3.202, 7.405, 15.718], [-3.05, 7.404, 15.758], [1.456, 10.183, 15.739], [-4.782, 10.178, 15.747], [1.807, 4.623, 15.744], [-4.459, 4.632, 15.756], [0.071, 7.375, 15.781], [-6.187, 7.378, 15.749], [-1.682, 10.164, 15.78], [0.396, 1.842, 15.742], [-0.107, 9.282, 16.976], [-6.351, 9.279, 16.953], [1.684, 6.361, 16.974], [-4.57, 6.363, 16.978], [-1.078, 0.977, 16.987], [-3.16, 9.288, 17.019], [-4.93, 11.951, 17.094], [-2.852, 3.646, 17.095], [-3.53, 14.886, 17.117], [-1.452, 6.574, 17.138], [-1.748, 11.969, 17.147], [0.33, 3.658, 17.132], [-0.18, 11.092, 18.343], [-6.413, 11.085, 18.332], [-1.917, 13.866, 18.344], [0.164, 5.552, 18.336], [-1.577, 8.311, 18.36], [-7.805, 8.305, 18.348], [-3.314, 11.065, 18.37], [-1.234, 2.75, 18.358], [-5.042, 13.833, 18.364], [-2.974, 5.53, 18.372], [-3.48, 12.961, 19.566], [-1.402, 4.643, 19.564], [-1.705, 10.046, 19.582], [0.377, 1.729, 19.566], [-4.451, 4.667, 19.612], [1.78, 4.662, 19.598], [0.004, 7.332, 19.699], [-6.22, 7.329, 19.703], [1.403, 10.245, 19.72], [-4.823, 10.257, 19.728], [3.199, 7.334, 19.737], [-3.038, 7.339, 19.748], [-3.54, 14.766, 20.953], [-1.472, 6.457, 20.942], [-1.132, 0.916, 20.93], [-3.209, 9.25, 20.951], [-4.946, 11.999, 20.955], [-2.87, 3.672, 20.953], [1.627, 6.429, 20.949], [-4.593, 6.438, 20.98], [-0.124, 9.214, 20.972], [-6.336, 9.214, 20.964]]}, "structure_relaxed_in_r2scan": {"lattice_angstrom": [[4.154, 8.308, 0.0], [-8.308, 8.308, 0.0], [3.263, -5.573, 36.166]], "species": ["Nb", "Nb", "Nb", "Nb", "Nb", "Nb", "Nb", "Nb", "Nb", "Nb", "Nb", "Nb", "C", "C", "C", "C", "C", "C", "C", "C", "C", "C", "Nb", "Nb", "Nb", "Nb", "Nb", "Nb", "Nb", "Nb", "Nb", "Nb", "Nb", "Nb", "As", "As", "As", "As", "As", "As", "As", "In", "In", "In", "Ga", "Ga", "Ga", "Ga", "Ga", "Ga", "As", "As", "As", "As", "As", "As", "In", "In", "In", "In", "In", "In", "As", "As", "As", "As", "As", "As", "Ga", "Ga", "Ga", "Ga", "Ga", "Ga", "As", "As", "As", "As", "As", "As", "In", "In", "In", "In", "In", "In", "As", "As", "As", "As", "As", "As", "Ga", "Ga", "Ga", "Ga", "Ga", "Ga", "As", "As", "As", "As", "As", "As", "In", "In", "In", "In", "In", "In", "As", "Ga", "Nb", "Ga", "Ga", "As", "Ga", "As", "Ga", "As", "As", "As", "As", "Nb", "Nb", "Nb", "Nb", "Nb", "Nb", "Nb", "Nb", "Nb", "Nb", "Nb", "Nb", "C", "C", "C", "C", "C", "C", "C", "C", "C", "C", "Nb", "Nb", "Nb", "Nb", "Nb", "Nb", "Nb", "Nb", "Nb", "Nb", "Nb", "Nb", "C", "C", "C", "C", "C", "C", "C", "C", "C", "C", "Nb", "Nb", "Nb", "Nb", "Nb", "Nb", "Nb", "Nb", "Nb", "Nb", "Nb", "Nb", "C", "C", "C", "C", "C", "C", "C", "C", "C", "C", "Nb", "Nb", "Nb", "Nb", "Nb", "Nb", "Nb", "Nb", "Nb", "Nb", "Nb", "Nb", "C", "C", "C", "C", "C", "C", "C", "C", "C", "C"], "cartesian_positions_angstrom": [[0.263, 5.589, -13.992], [-0.03, 10.99, -13.999], [-6.233, 10.944, -13.963], [-2.791, 5.591, -13.94], [-5.97, 5.544, -14.007], [-4.895, 13.897, -13.942], [-1.044, 2.876, -13.819], [-1.388, 8.264, -13.843], [1.684, 8.288, -13.873], [-3.15, 11.162, -13.857], [-4.557, 8.252, -13.842], [-7.601, 8.243, -13.847], [0.162, 7.444, -12.616], [-4.624, 10.094, -12.6], [-1.555, 10.148, -12.632], [-1.148, 4.609, -12.59], [-2.934, 7.384, -12.566], [-3.336, 12.862, -12.601], [1.605, 10.17, -12.602], [0.581, 1.879, -12.574], [3.264, 7.365, -12.588], [-6.07, 7.403, -12.59], [0.668, 3.878, -11.424], [-0.906, 0.908, -11.494], [-1.339, 6.402, -11.349], [-3.066, 9.241, -11.451], [0.044, 9.363, -11.437], [-1.595, 12.049, -11.422], [-4.524, 6.336, -11.54], [-2.551, 3.594, -11.28], [-3.452, 14.673, -11.418], [-4.68, 11.85, -11.3], [-6.208, 9.241, -11.32], [1.678, 6.645, -11.29], [-0.832, 4.528, -9.377], [-7.873, 8.111, -9.505], [0.048, 7.701, -9.469], [-5.335, 13.609, -9.497], [-0.26, 11.17, -9.374], [-5.961, 5.513, -9.458], [-4.146, 10.073, -9.106], [-3.271, 6.385, -8.986], [-6.93, 10.809, -8.852], [-1.874, 1.847, -8.834], [-0.132, 12.706, -7.324], [-3.977, 8.248, -7.285], [-4.241, 12.29, -7.579], [0.211, 0.497, -7.159], [-0.15, 4.997, -6.975], [0.082, 7.472, -7.042], [-2.217, 12.454, -6.007], [-6.057, 8.303, -5.903], [2.017, 4.092, -6.043], [2.2, 8.315, -5.985], [-2.2, 4.131, -5.9], [-1.943, 8.353, -5.895], [-2.077, 10.385, -4.323], [-2.077, 14.54, -4.323], [-6.231, 10.385, -4.323], [2.077, 6.231, -4.323], [2.077, 10.385, -4.323], [-2.077, 6.231, -4.323], [0.0, 10.385, -2.726], [-4.154, 6.231, -2.726], [-4.154, 10.385, -2.726], [-4.154, 14.54, -2.726], [0.0, 2.077, -2.726], [0.0, 6.231, -2.726], [0.0, 12.462, -1.363], [-4.154, 8.308, -1.363], [-4.154, 12.462, -1.363], [0.0, 0.0, -1.363], [0.0, 4.154, -1.363], [0.0, 8.308, -1.363], [-2.077, 12.462, 0.0], [-6.231, 8.308, 0.0], [2.077, 4.154, 0.0], [2.077, 8.308, 0.0], [-2.077, 4.154, 0.0], [-2.077, 8.308, 0.0], [-2.077, 10.385, 1.597], [-2.077, 14.54, 1.597], [-6.231, 10.385, 1.597], [2.077, 6.231, 1.597], [2.077, 10.385, 1.597], [-2.077, 6.231, 1.597], [0.0, 10.385, 3.195], [-4.154, 6.231, 3.195], [-4.154, 10.385, 3.195], [-4.154, 14.54, 3.195], [0.0, 2.077, 3.195], [0.0, 6.231, 3.195], [0.0, 12.462, 4.557], [-4.154, 8.308, 4.557], [-4.154, 12.462, 4.557], [0.0, 0.0, 4.557], [0.0, 4.154, 4.557], [0.0, 8.308, 4.557], [-2.124, 12.543, 5.924], [-6.228, 8.31, 5.979], [2.088, 4.111, 5.853], [2.067, 8.332, 5.945], [-2.055, 4.179, 5.944], [-2.032, 8.349, 5.976], [-1.462, 6.25, 7.479], [-2.928, 14.61, 7.482], [-1.328, 2.108, 7.43], [-6.845, 10.413, 7.444], [-2.151, 10.492, 7.54], [1.954, 6.164, 7.45], [-4.248, 4.677, 8.697], [-0.192, 10.816, 9.758], [-1.331, 8.463, 9.743], [0.341, 5.779, 9.731], [-4.99, 14.08, 9.755], [1.332, 8.379, 9.802], [-2.538, 5.876, 9.956], [-4.258, 8.328, 9.953], [-3.301, 10.838, 9.918], [-2.047, 13.854, 9.93], [-7.781, 8.292, 9.988], [-6.208, 11.177, 9.964], [-1.407, 2.903, 10.06], [0.312, 1.926, 11.812], [-6.096, 7.349, 11.836], [1.822, 4.538, 11.963], [3.2, 7.441, 11.979], [1.328, 10.09, 11.966], [-4.439, 4.564, 11.902], [-4.855, 10.102, 12.003], [-3.353, 12.902, 11.992], [-1.64, 10.124, 12.031], [0.084, 7.324, 11.984], [-1.325, 4.605, 12.068], [-2.999, 7.45, 12.107], [-3.504, 14.787, 13.106], [0.288, 3.685, 13.17], [-1.108, 0.934, 13.128], [-4.904, 11.985, 13.17], [-4.545, 6.41, 13.162], [-2.848, 3.673, 13.17], [1.682, 6.401, 13.173], [-1.785, 12.013, 13.178], [-3.184, 9.256, 13.225], [-1.419, 6.442, 13.221], [-5.049, 13.878, 14.402], [-1.212, 2.65, 14.397], [-1.9, 13.906, 14.393], [-2.999, 5.56, 14.434], [-3.309, 10.991, 14.422], [0.19, 5.556, 14.455], [-7.81, 8.242, 14.496], [-6.438, 11.174, 14.543], [-1.543, 8.252, 14.553], [-0.194, 11.175, 14.563], [1.584, 8.276, 14.565], [-4.631, 8.271, 14.588], [3.17, 7.389, 15.757], [-3.066, 7.376, 15.786], [1.427, 10.146, 15.766], [-4.806, 10.154, 15.778], [1.778, 4.593, 15.772], [-4.482, 4.609, 15.782], [0.056, 7.343, 15.809], [-6.201, 7.356, 15.778], [-1.7, 10.144, 15.806], [0.38, 1.825, 15.767], [-0.132, 9.251, 16.988], [-6.37, 9.252, 16.958], [1.663, 6.33, 16.988], [-4.582, 6.326, 17.001], [-1.103, 0.968, 17.007], [-3.18, 9.271, 17.033], [-4.942, 11.91, 17.123], [-2.864, 3.597, 17.123], [-3.547, 14.862, 17.156], [-1.475, 6.554, 17.168], [-1.763, 11.935, 17.184], [0.317, 3.626, 17.173], [-0.204, 11.063, 18.373], [-6.432, 11.057, 18.362], [-1.934, 13.84, 18.354], [0.145, 5.533, 18.35], [-1.59, 8.283, 18.378], [-7.819, 8.282, 18.367], [-3.327, 11.042, 18.388], [-1.248, 2.729, 18.385], [-5.055, 13.822, 18.367], [-2.981, 5.514, 18.372], [-3.49, 12.948, 19.566], [-1.418, 4.626, 19.563], [-1.718, 10.017, 19.587], [0.365, 1.699, 19.581], [-4.465, 4.664, 19.617], [1.766, 4.663, 19.606], [-0.002, 7.301, 19.725], [-6.228, 7.297, 19.721], [1.39, 10.24, 19.743], [-4.846, 10.25, 19.736], [3.186, 7.315, 19.762], [-3.048, 7.318, 19.77], [-3.553, 14.745, 20.959], [-1.485, 6.424, 20.953], [-1.153, 0.905, 20.94], [-3.232, 9.229, 20.946], [-4.95, 11.981, 20.965], [-2.878, 3.651, 20.966], [1.622, 6.417, 20.961], [-4.598, 6.426, 20.984], [-0.129, 9.187, 20.965], [-6.351, 9.188, 20.968]]}}], "notes_on_the_results": {"notes": ["at electron barriers under 0.17 eV the Fermi level is inside r²SCAN's own conduction band, whose electrons may hold the barrier up", "the search could add or remove atoms at the chemical potentials given, as if from a reservoir, and the interface energy includes what that gained; had the two crystals been their only source, with pure elements left over or the alloy's proportions shifted, the same cells would give 2.10 J/m², or less if those elements reacted in turn", "along (001) this ordered alloy is a stack of pure planes, and the search tried only three of each face's four endings, so which parent compound's layer meets the contact, and a surplus of up to a plane, may come from that limit or from only a slight preference", "the calculated gap is 0.2 to 0.4 eV narrower than the measured one"]}, "run_times": ["structure search with the learned potential PET-MAD, 2 runs (211 to 241 atoms): 938 to 955 s each on 16 vCPUs (Intel Xeon).", "r²SCAN relaxation of a contact's cell in our DFT code (211 atoms): 287 s on 32 vCPUs (AMD EPYC).", "r²SCAN single point of a contact's cell in our DFT code (211 atoms): 225 s on 32 vCPUs (Intel Xeon).", "r²SCAN single point of the bulk semiconductor in our DFT code (4 atoms): 7 s on 16 vCPUs (Intel Xeon).", "r²SCAN single points of the bulk references in our DFT code, 7 runs (1 to 11 atoms): 4 to 24 s each on 8 vCPUs (AMD EPYC, Intel Xeon)."]}